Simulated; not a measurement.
{"formula": "ZnP2O6", "space_group": "C2/c", "property": "lattice thermal conductivity", "of": {"temperature_K": 600}, "method": {"name": "the phonons' Boltzmann equation with three-phonon, four-phonon and isotope scattering, and wave-like tunnelling between branches, on forces from r²SCAN", "program": "The DFT code, phono3py 4.13 and FourPhonon 1.3, with our own scripts for the force constants", "known_error": "In our test of r²SCAN near 300 K on 7 crystals with such strongly damped phonons, it was typically a factor of 1.4 from the measured value, and mostly too low."}, "notes": ["The conductivity is a mean over directions, for the perfect lattice as it is at 0 K, whether or not that survives to this temperature.", "The force constants were fitted to the forces in 78 randomly displaced supercells, with Born charges found by perturbation theory with r²SCAN.", "The strongest bonds set the cubic forces' share, which says little of a loosely held atom.", "The carriers' medians are weighted by the heat that each mode carries, and that of the free path needn't be the product of the other two. These medians follow whichever modes still carry the heat, so more scattering can raise them.", "The carriers' speed along a direction is only its part that way, and the figures that name no direction are of the mean.", "Branches are counted from the lowest at each wavevector.", "The phonons' mesh has 450 wavevectors, and a listed mode's share of the heat is that of all its equivalent wavevectors together. The modes nearest Γ also stand for the longer waves that the mesh misses, so their shares, and those of the lowest frequencies, depend on the mesh. The four-phonon rates are sampled at random, so the lifetime and share of a mode that is scattered mostly that way can be far off.", "Tunnelling between branches is in the conductivity, and is left out of the shares of the heat and of the medians.", "The grains' walls are taken to scatter every phonon. The values by axis within one grain have the bulk crystal's tunnelling.", "An element's sites are numbered in the order in which the structure lists them.", "Wavevectors q are in the reciprocal axes of the conventional cell.", "The remaining notes are on the crystal's structure and ground state.", "The gap in r²SCAN is typically 20 to 30% too narrow, by our tests."], "caution": "Some of these results are doubtful; see the notes after them.", "structure": {"cell": {"a": 9.752, "b": 8.874, "c": 4.982, "beta": 108.44}, "sites": [["Zn", "4e", 0, 0.117, 0.25], ["P", "8f", 0.2132, 0.4101, 0.241], ["O", "8f", 0.125, 0.0734, 0.6578], ["O", "8f", 0.148, 0.494, 0.4584], ["O", "8f", 0.1495, 0.2571, 0.191]], "relaxed_in": "r²SCAN", "starting_structure": "a measured one from the Crystallography Open Database"}, "values": {"conductivity_W_per_m_K": 2.5, "conductivity_by_axis_W_per_m_K": {"a": 1.7, "b": 1.5, "c": 4.5}, "principal_conductivities_W_per_m_K": [1.4, 1.5, 4.5], "isotopically_pure_conductivity_W_per_m_K": 2.5, "conductivity_in_100_nm_grains_W_per_m_K": 2.3, "conductivity_by_axis_within_one_100_nm_grain_W_per_m_K": {"a": 1.5, "b": 1.4, "c": 4.2}, "frequency_below_which_heat_is_carried_in_100_nm_grains_cm-1": {"50%": 163, "90%": 959}, "percent_of_heat_by_the_lowest_three_branches_in_100_nm_grains": 42, "lattice_thermal_diffusivity_mm2_per_s": 0.8, "isochoric_heat_capacity_MJ_per_m3_K": 3.1, "heat_carriers": {"median_free_path_nm": 2.3, "median_speed_km_per_s": 3.2, "median_lifetime_ps": 0.7, "percent_of_heat_capacity_that_carries_half_the_heat": 3.4}, "heat_carriers_along_the_best_direction": {"median_speed_km_per_s": 2.8, "median_lifetime_ps": 0.49, "percent_of_heat_capacity_that_carries_half_the_heat": 4.3}, "heat_carriers_along_the_worst_direction": {"median_speed_km_per_s": 2.1, "median_lifetime_ps": 2.6, "percent_of_heat_capacity_that_carries_half_the_heat": 0.28}, "frequency_below_which_heat_is_carried_cm-1": {"50%": 119, "90%": 942}, "percent_of_heat_by_frequency_cm-1": {"0 to 200": 62, "200 to 400": 14, "400 to 600": 9, "600 to 800": 3, "800 to 1000": 6, "1000 to 1200": 5, "over 1200": 2}, "percent_of_heat_by_branch": {"1": 15, "2": 18, "3": 13, "4": 1, "5": 2, "6": 1, "7 to 54": 49}, "modes_that_carry_the_most_heat": [{"branch": 1, "at": "q = (0, 0, 1/9)", "equivalent_wavevectors": 2, "frequency_cm-1": 28, "speed_km_per_s": 4.0, "lifetime_ps": 18, "percent_of_heat": 2.7}, {"branch": 2, "at": "q = (0, 0, 1/9)", "equivalent_wavevectors": 2, "frequency_cm-1": 28, "speed_km_per_s": 3.5, "lifetime_ps": 20, "percent_of_heat": 2.2}, {"branch": 3, "at": "q = (0, 1/5, 1/9)", "equivalent_wavevectors": 4, "frequency_cm-1": 70, "speed_km_per_s": 5.6, "lifetime_ps": 3.8, "percent_of_heat": 1.8}, {"branch": 3, "at": "q = (1/5, 0, 0)", "equivalent_wavevectors": 2, "frequency_cm-1": 46, "speed_km_per_s": 6.0, "lifetime_ps": 5.4, "percent_of_heat": 1.6}, {"branch": 2, "at": "q = (1/5, 1/5, 0)", "equivalent_wavevectors": 4, "frequency_cm-1": 37, "speed_km_per_s": 3.4, "lifetime_ps": 9.1, "percent_of_heat": 1.6}, {"branch": 1, "at": "q = (1/5, 1/5, 0)", "equivalent_wavevectors": 4, "frequency_cm-1": 35, "speed_km_per_s": 3.3, "lifetime_ps": 9.1, "percent_of_heat": 1.5}, {"branch": 3, "at": "q = (0, 1/5, 0)", "equivalent_wavevectors": 2, "frequency_cm-1": 41, "speed_km_per_s": 5.2, "lifetime_ps": 6.0, "percent_of_heat": 1.5}, {"branch": 3, "at": "q = (0, 0, 1/9)", "equivalent_wavevectors": 2, "frequency_cm-1": 54, "speed_km_per_s": 5.5, "lifetime_ps": 4.5, "percent_of_heat": 1.2}], "heat_capacity_weighted_anharmonic_linewidth_percent_of_frequency": 4.9, "cubic_forces_at_classical_thermal_displacements_percent_of_harmonic": 19, "four_phonon_percent_of_heat_carrying_phonons_scattering": 25, "tunnelling_percent_of_conductivity": 24}, "ground_state": {"method": "r²SCAN", "program": "dft", "energy_above_hull_meV_per_atom": 0, "magnetic_order": "none"}, "notes_on_the_results": {"notes": ["The direction of the lowest principal value lies 3° from the normal to b and c.", "The conductivity would be 33% higher without four-phonon scattering, and 1% lower in the relaxation-time approximation.", "Our own correction for the longest sound waves, which phono3py's mesh samples poorly, gives 8% of the conductivity.", "Tunnelling isn't calculated again for the mean values without four-phonon scattering, with one isotope of each element and in grains, but is held at 0.60 W/(m K).", "By the fitted force constants, the lowest optical mode at Γ is 95 cm⁻¹, with 80% of its kinetic energy on O (69% on O2) and 19% on P; and the lowest mode of the waves that double the cell, at the zone-boundary point q = (1, 0, 0), is 55 cm⁻¹, moving the atoms mostly along b, with 64% of its kinetic energy on O (31% on O3 and 25% on O2) and 34% on P.", "At 600 K its phonons are strongly damped. Heat then also shifts their frequencies, which is left out, and can change the value by a third or more.", "A separate calculation of its harmonic spectrum, by frozen waves, found no imaginary mode at its own wavevectors."]}, "run_times": {"this_property": ["Drawing of randomly displaced supercells: 3 s on 4 vCPUs (AMD EPYC).", "r²SCAN single point, 52 runs: from 9 s (72 atoms, 6 k-points) to 19 s (90 atoms, 2×2×2 k-mesh) on 16 vCPUs (AMD EPYC), summing to 11 min.", "r²SCAN single point, 30 runs: from 15 s (90 atoms, 2 k-points) to 26 s (54 atoms, 2×2×2 k-mesh) on 4 vCPUs (AMD EPYC), summing to 9.3 min.", "r²SCAN DFPT permittivity and Born charges with their ground state (18 atoms, 48 k-points, further k-points of its own for the field's response): 13 s on 16 vCPUs (AMD EPYC).", "phono3py and FourPhonon, phonon Boltzmann transport with three-phonon scattering and randomly sampled four-phonon processes, after a fit of force constants to given forces (18 atoms, 450 three-phonon q-points): 7.0 min on 16 vCPUs (AMD EPYC).", "Together these used 5.4 vCPU-hours."]}}